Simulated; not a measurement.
{"subject": "Diffusion of one N adatom on Mo(110)", "series": ["Adatoms on Mo(110), in which the adatom changes", "N adatoms on metals' bcc (110) faces, in which the substrate's metal changes"], "substrate": "The cell has Mo₆₄ and one adatom, in 10.89 × 10.89 Å at 109°, and is 22.2 Å high. It was cut from the bcc crystal (a = 3.143 Å in r²SCAN+rVV10), with close-packed rows along x, and its lowest 32 atoms are held. The clean slab was relaxed in each semilocal method, also from one random shake, which found nothing lower by over 0.02 eV. No other reconstruction was tried, whatever the real face does.", "method": {"r²SCAN+rVV10": "Plane-wave PAW in the DFT code, with a cutoff of 510 eV (the middle of a smooth one), 3 × 3 k-points centred on Γ, Gaussian smearing of 0.15 eV extrapolated to zero, and a dipole correction. Sites and saddles were run without spin, unless a test of each found a lower magnetic state. Each site and saddle is converged to 0.03 eV/Å on DFT's own forces, and each saddle's DFT curvature along its path is negative or nearly zero, unless a doubt says otherwise. Forces had an SCF tolerance of 1e-6 eV an atom, which is looser than the default. Each energy had the default, and the program's search for lower electronic states.", "PBEsol": "Converged in the same way at its own lattice constant (-0.4%), with a cutoff of 510 eV. Its points began at r²SCAN+rVV10's, and it had no search of its own for other sites or paths.", "RPBE": "Converged in the same way at its own lattice constant (+1.0%), with a cutoff of 510 eV. Its points began at r²SCAN+rVV10's, and it had no search of its own for other sites or paths.", "search": "The learned potential PET-MAD-S v1.6.0 and then PET-OMAD-S v1.0.0, corrected to this case's 13 r²SCAN+rVV10 points, proposed the structures. From 6 unlike places it found 2 sites and traced 2 paths between sites. Exchange with the surface's atoms isn't covered. Every energy here is DFT's, but which sites a saddle joins, and the stability of each point in other directions, rest on that corrected potential.", "left_out": "The energies have no zero-point or thermal part, and no spin–orbit coupling. The cell is neutral, and the surface has no defects but those named."}, "known_errors": ["Against 87 measured barriers on flat faces, mostly of metals, r²SCAN+rVV10's median error is 26% (0.08 eV), more often too high than too low, which misses our mark of 20%. Between cases that share an adatom or a substrate and differ by over 0.1 eV, it has the right order in 169 of 186 pairs, with a mean error of 47% of the mean difference. The measurements have errors too, and those of different laboratories sometimes differ severalfold. On the 67 that all three have, the median errors are 25% in r²SCAN+rVV10, 26% in PBEsol and 19% in RPBE.", "Against 26 measured adsorption energies of metal atoms, nearly all on metals, r²SCAN+rVV10's median error is 26% (0.53 eV; always guessing the measured median gives 15%), and it binds too strongly in 21. That misses our mark of 10%.", "A harder search from other starts, begun on another potential, was made for 24 random cases of this sort. It changed none of 31 barriers by over 0.03 eV, and 2 more had a value in only one of the searches. Rearranged structures are only met by chance, and it met one over 0.1 eV below the usual search's lowest in 1 of those cases. In one its lowest site was 1.6 eV (20%) higher.", "In 15 random cases on flat metals, two more layers with a finer k-mesh and more vacuum changed barriers by a mean of 0.01 eV (2% of their mean size) and at most 0.03 eV, and adsorption energies by a mean of 0.04 eV (1% or less of their mean size) and at most 0.14 eV. In 1 case the larger cell gave no barrier. In one more the two cells' lowest sites were unlike structures, 2.8 eV apart.", "In 11 random cases on flat metals, a wider cell changed barriers by a mean of 0.01 eV (3% of their mean size) and at most 0.07 eV, and adsorption energies by a mean of 0.04 eV (1% of their mean size) and at most 0.11 eV. In one more the two cells' lowest sites were unlike structures, 1.1 eV apart."], "meanings": "An adsorption energy is from the clean slab and the free atom, and is negative where the atom binds. A barrier for hopping is the highest saddle on the lowest route that was found from the adatom's lowest site to a copy of it, less that site's energy. A structure counts as rearranged, and not as a site, if an atom of the slab has left its place, or if the adatom lies over 2 Å below where it would touch the slab from above (by covalent radii).", "energies_eV": {"barrier for hopping, in the easiest direction": {"r²SCAN+rVV10": 0.794, "PBEsol": 0.793, "RPBE": 0.679}, "adsorption energy": {"r²SCAN+rVV10": -6.741, "PBEsol": -7.344, "RPBE": -6.488}}, "agreement_between_methods": ["The barrier for hopping spans 0.115 eV among these 3 methods, or 15% of their mean size.", "The adsorption energy spans 0.856 eV among these 3 methods, or 12% of their mean size.", "They agree on the sign of each energy that more than one of them gives."], "rates_per_second": {"about": "At 25, 100, 250 and 400 °C, for crossing one copy of that saddle from the site that its barrier counts from, by transition-state theory with no tunnelling or recrossing. Every method takes r²SCAN+rVV10's prefactors, which treat the adatom alone, on a held slab, as a quantum harmonic oscillator. The prefactors haven't been checked against measurements, and an error of 0.1 eV in a barrier changes a rate 49-fold at 25 °C and 5.6-fold at 400 °C.", "hopping, in the easiest direction": {"prefactor": "5.9e12, 6.0e12, 6.1e12, 6.1e12 (from vibrations of 7.7, 14.2 and 17.0 THz at the site, and 16.1 and 18.5 THz across the saddle)", "r²SCAN+rVV10": "2.2e-1, 1.1e2, 1.4e5, 7.0e6", "PBEsol": "2.3e-1, 1.2e2, 1.4e5, 7.1e6", "RPBE": "2.0e1, 4.1e3, 1.8e6, 5.1e7", "fastest_over_slowest": "88, 36, 13, 7.3"}}, "routes_in_r²SCAN+rVV10": {"barrier for hopping, in the easiest direction": "Routes of this height span the whole plane. On the corrected potential one of them has 3 moves, of 0.5, 0.5 and 2.0 Å, and advances by (0.9, -2.6) Å."}, "sites_and_saddles_in_r²SCAN+rVV10": {"lowest site": {"place": "0.2 Å from a threefold site", "nearest_neighbours_A": "2 Mo at 1.95, 1 Mo at 2.08", "height_over_the_clean_slab's_outermost_atom_A": 1.14, "most_displaced_atom_of_the_slab": "Mo, by 0.11 Å", "adatom's_Bader_charge_e": -1.28, "adatom's_Hirshfeld_moment_muB": 0.0, "change_in_the_work_function_eV": 0.05, "atoms_around_the_adatom_A": "N 0.00 0.00 0.00; Mo 0.46 1.57 -1.06; Mo -1.33 -0.96 -1.06; Mo 1.46 -1.03 -1.08; Mo -2.34 1.65 -1.13; Mo -0.43 0.30 -3.27; Mo 3.20 1.59 -1.15; Mo -0.44 -3.55 -1.15; Mo 2.29 0.31 -3.26; Mo 0.47 -2.26 -3.26"}, "saddle of the hop": {"energy_over_the_lowest_site_eV": 0.794, "place": "a short bridge", "nearest_neighbours_A": "2 Mo at 1.88", "height_over_the_clean_slab's_outermost_atom_A": 1.27, "most_displaced_atom_of_the_slab": "Mo, by 0.14 Å", "adatom's_Bader_charge_e": -1.18, "adatom's_Hirshfeld_moment_muB": 0.0, "change_in_the_work_function_eV": 0.08, "adatom's_rough_share_of_the_motion_along_the_path": 0.91, "atoms_around_the_adatom_A": "N 0.00 0.00 0.00; Mo 1.46 -0.05 -1.19; Mo -1.46 0.05 -1.19; Mo 0.42 2.58 -1.26; Mo -0.42 -2.58 -1.25; Mo 0.44 -1.28 -3.39; Mo -0.44 1.28 -3.39; Mo -2.31 2.59 -1.28; Mo 2.31 -2.59 -1.28"}, "other site 1": {"energy_over_the_lowest_site_eV": 0.006, "place": "a long bridge (the lattice's own site)", "nearest_neighbours_A": "2 Mo at 1.94", "height_over_the_clean_slab's_outermost_atom_A": 1.1, "most_displaced_atom_of_the_slab": "Mo, by 0.07 Å", "adatom's_Bader_charge_e": -1.29, "adatom's_Hirshfeld_moment_muB": 0.0, "change_in_the_work_function_eV": 0.05, "atoms_around_the_adatom_A": "N 0.00 0.00 0.00; Mo 0.94 1.32 -1.06; Mo -0.93 -1.33 -1.06; Mo -1.79 1.27 -1.04; Mo 1.80 -1.27 -1.04; Mo 0.01 0.00 -3.26; Mo -3.63 -1.29 -1.11; Mo 0.00 3.85 -1.11; Mo 3.65 1.28 -1.11; Mo 0.01 -3.86 -1.11"}}, "clean_surface": {"work_function_eV": {"r²SCAN+rVV10": 4.75, "PBEsol": 4.72, "RPBE": 4.43}, "top_layer's_d_band_centre_from_the_Fermi_level_eV": {"r²SCAN+rVV10": {"Mo": -0.22}}}, "free_atom": {"moment_muB": {"r²SCAN+rVV10": 3.0, "PBEsol": 3.0, "RPBE": 3.0}}, "run_times": ["r²SCAN+rVV10 relaxation of a bulk metal in the DFT code (1 atoms): 9 s on 8 vCPUs (AMD EPYC).", "r²SCAN+rVV10 relaxation of a clean slab (64 atoms): 388 s on 16 vCPUs (AMD EPYC).", "search for sites and paths on the learned potential PET-MAD-S v1.6.0 (65 atoms): 104 s on 8 vCPUs (AMD EPYC).", "r²SCAN+rVV10 single points that steer the search in the DFT code, 2 runs (65 atoms): 43 to 137 s each on 16 vCPUs (AMD EPYC).", "search for sites and paths on the learned potential PET-OMAD-S v1.0.0, corrected to the DFT points so far, 2 runs (65 atoms): 78 to 105 s each on 8 vCPUs (AMD EPYC).", "r²SCAN+rVV10 points that settle a minimum, and its search for lower states, in the DFT code, 2 runs (65 atoms): 537 to 1,565 s each on 16 vCPUs (AMD EPYC, Intel Xeon Platinum 8488C).", "r²SCAN+rVV10 points that settle a saddle, and its search for lower states, in the DFT code (65 atoms): 1,407 s on 16 vCPUs (AMD EPYC 9755).", "r²SCAN+rVV10 single point of a clean slab, with the search for lower states, in the DFT code (64 atoms): 464 s on 16 vCPUs (AMD EPYC).", "r²SCAN+rVV10 states of a free atom in the DFT code (1 atoms): 41 s on 8 vCPUs (AMD EPYC).", "r²SCAN+rVV10 single points for the adatom's vibrations in the DFT code, 2 runs (65 atoms): 382 to 449 s each on 16 vCPUs (Intel Xeon).", "PBEsol relaxation of a bulk metal in the DFT code (1 atoms): 7 s on 8 vCPUs (AMD EPYC).", "PBEsol relaxation of a clean slab, 2 runs (64 atoms): 19 to 195 s each on 16 vCPUs (AMD EPYC).", "PBEsol single point of a clean slab, with the search for lower states, in the DFT code (64 atoms): 552 s on 16 vCPUs (AMD EPYC).", "PBEsol states of a free atom in the DFT code (1 atoms): 15 s on 8 vCPUs (AMD EPYC).", "PBEsol points that settle a minimum, and its search for lower states, in the DFT code, 2 runs (65 atoms): 699 to 700 s each on 16 vCPUs (AMD EPYC 9755, Intel Xeon Platinum 8375C).", "PBEsol points that settle a saddle, and its search for lower states, in the DFT code (65 atoms): 522 s on 16 vCPUs (AMD EPYC 9755).", "RPBE relaxation of a bulk metal in the DFT code (1 atoms): 7 s on 8 vCPUs (AMD EPYC).", "RPBE relaxation of a clean slab, 2 runs (64 atoms): 21 to 323 s each on 16 vCPUs (AMD EPYC).", "RPBE single point of a clean slab, with the search for lower states, in the DFT code (64 atoms): 1,022 s on 16 vCPUs (Intel Xeon).", "RPBE states of a free atom in the DFT code (1 atoms): 16 s on 8 vCPUs (AMD EPYC).", "RPBE points that settle a minimum, and its search for lower states, in the DFT code, 2 runs (65 atoms): 770 to 774 s each on 16 vCPUs (AMD EPYC 9755, Intel Xeon).", "RPBE points that settle a saddle, and its search for lower states, in the DFT code (65 atoms): 467 s on 16 vCPUs (Intel Xeon)."]}